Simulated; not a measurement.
{"series": "Be on Mg's site in different crystals", "what_changes": "the host, in order of its band gap", "about": "These values are gathered from the members' own records, and the series may have further members that aren't given here. A pair of members is compared in the methods that have both. The methods disagree on it if two put it in opposite orders, each by more than any stated margin, and it's otherwise too close to tell if one is within that margin. Signs are counted likewise. A percentage is null where the mean size is within the margin. Agreement between methods doesn't show that they're right.", "quantities": [{"quantity": "the donor level, at which it stops being positive, in eV below the conduction-band bottom", "methods_and_checks": ["Each member is one guest atom in a supercell at one k-point, corrected for the cell's size, and usually by a larger cell in r²SCAN, which in narrow gaps has four. With VASP its structures were searched for in PBEsol and relaxed in r²SCAN, with rVV10 where that is named. The hybrids HSE06 and DD-RSH-CAM, in our DFT code, start mainly from those and from each other's, and r²SCAN's levels are set against HSE06's band edges, so the three aren't independent. Spin–orbit coupling is left out. Where an element has several sites, members may be on different ones. A value that isn't settled is left out, and the members' own records have further doubts. On 104 measured levels r²SCAN was 14% of the gap off on average, which passed our mark. It missed on 3d metals on a site and in Ge. On 105 measured levels HSE06 was 13% of the gap off on average, which passed our mark. It missed on 3d metals on a site, on interstitials and in Ge. On 98 measured levels DD-RSH-CAM was 16% of the gap off on average, which passed our mark. It missed on 3d metals on a site, on interstitials, in Ge, on single acceptors, on interstitial hydrogen and on 3d metals. The tests of the method as it's run here weren't blind: the calculation, and our rules for which values count, were refined after results on those cases had been seen, though nothing was fitted to them. In earlier blind tests against measurement, all three passed our mark on hydrogen and missed it on single donors, and r²SCAN passed it on 3d metals and missed it on single acceptors. A level in the gap is never negative, so the tally of signs says nothing here."], "members": [{"member": "MgZn7Se8 (F-43m)", "note": "None was found in each method."}, {"member": "MgZn3Se4 (P-43m)", "note": "It is (+2/0) in DD-RSH-CAM. None was found in r²SCAN and HSE06.", "DD-RSH-CAM": 3.3}, {"member": "Mg3CdTe4 (P-43m)", "note": "It is (+2/0) in DD-RSH-CAM. None was found in r²SCAN+rVV10 and HSE06.", "DD-RSH-CAM": 3.14}, {"member": "MgZnSe2 (P-4m2)", "note": "It is (+2/0) in DD-RSH-CAM. None was found in r²SCAN+rVV10 and HSE06.", "DD-RSH-CAM": 3.48}, {"member": "MgZnO2 (Pmc2_1)", "note": "It rests on a trapped carrier's orbital in r²SCAN. It isn't settled in HSE06.", "r²SCAN": 3.48, "DD-RSH-CAM": 4.02}, {"member": "MgO (Fm-3m)", "note": "It rests on a trapped carrier's orbital in r²SCAN. It isn't settled in HSE06.", "r²SCAN": 5.58, "DD-RSH-CAM": 6.85}, {"member": "MgAl2O4 (Fd-3m)", "note": "It rests on a trapped carrier's orbital in r²SCAN.", "r²SCAN": 6.02, "HSE06": 6.81, "DD-RSH-CAM": 7.15}, {"member": "MgF2 (P4_2/mnm)", "note": "It rests on a trapped carrier's orbital in r²SCAN.", "r²SCAN": 7.34, "HSE06": 9.31, "DD-RSH-CAM": 10.29}], "agreement": {"margin": 0.05, "all methods": {"on_each_member's_sign": {"agree": 4, "disagree": 0}, "on_each_pair's_order": {"agree": 6, "disagree": 0}}, "r²SCAN against DD-RSH-CAM": {"on_each_member's_sign": {"agree": 4, "disagree": 0}, "on_each_pair's_order": {"agree": 6, "disagree": 0}, "mean_difference": -1.47, "mean_absolute_difference_as_percent_of_the_mean_size": 20.8, "mean_absolute_difference_in_changes_between_members_as_percent_of_their_mean_size": 38.6}, "HSE06 against DD-RSH-CAM": {"on_each_member's_sign": {"agree": 2, "disagree": 0}, "on_each_pair's_order": {"agree": 1, "disagree": 0}, "mean_difference": -0.66, "mean_absolute_difference_as_percent_of_the_mean_size": 7.6, "mean_absolute_difference_in_changes_between_members_as_percent_of_their_mean_size": 20.4}}}, {"quantity": "formation energy from the elements at 0 K, with the Fermi level in mid-gap, in eV", "methods_and_checks": ["The guest comes from its element at 0 K, and any atom that it replaces returns to its own, so no compound limits their chemical potentials. The Fermi level is in the middle of HSE06's gap, and each method has its own lowest charge there. The elements have r²SCAN's structures and magnetic orders in each method, but for weak moments and moves worth under 0.05 eV, and any change that r²SCAN found in a larger supercell is added in each. Unless it's noted otherwise, the r²SCAN and rev-vdW-DF2 values are VASP's, shifted by our DFT code's difference from it on single points in r²SCAN. The HSE06 value comes from the same code and supercells as its levels, with no dispersion forces. The rev-vdW-DF2 value comes from single points in VASP on r²SCAN's structures and spins, at each charge within 0.5 eV of the lowest in r²SCAN. HSE06's and rev-vdW-DF2's formation energies haven't been checked against measurements."], "members": [{"member": "MgZn7Se8 (F-43m)", "r²SCAN": 1.05, "HSE06": 0.88, "rev-vdW-DF2": 0.8}, {"member": "MgZn3Se4 (P-43m)", "r²SCAN": 1.16, "HSE06": 1.0, "rev-vdW-DF2": 0.87}, {"member": "Mg3CdTe4 (P-43m)", "r²SCAN+rVV10": 1.47, "HSE06": 1.36, "rev-vdW-DF2": 1.24}, {"member": "MgZnSe2 (P-4m2)", "r²SCAN+rVV10": 1.24, "HSE06": 1.06, "rev-vdW-DF2": 0.94}, {"member": "MgZnO2 (Pmc2_1)", "r²SCAN": 0.42, "rev-vdW-DF2": 0.13}, {"member": "MgO (Fm-3m)", "r²SCAN": 1.73, "rev-vdW-DF2": 1.53}, {"member": "MgAl2O4 (Fd-3m)", "r²SCAN": 0.73, "HSE06": 0.7, "rev-vdW-DF2": 0.42}, {"member": "MgF2 (P4_2/mnm)", "r²SCAN": 2.29, "HSE06": 2.21, "rev-vdW-DF2": 1.99}], "agreement": {"margin": 0.1, "all methods": {"on_each_member's_sign": {"agree": 8, "disagree": 0}, "on_each_pair's_order": {"agree": 22, "disagree": 0, "too_close_to_tell": 2}}, "r²SCAN against rev-vdW-DF2": {"on_each_member's_sign": {"agree": 6, "disagree": 0}, "on_each_pair's_order": {"agree": 14, "disagree": 0, "too_close_to_tell": 1}, "mean_difference": 0.273, "mean_absolute_difference_as_percent_of_the_mean_size": 28.6, "mean_absolute_difference_in_changes_between_members_as_percent_of_their_mean_size": 5.5}, "HSE06 against rev-vdW-DF2": {"on_each_member's_sign": {"agree": 6, "disagree": 0}, "on_each_pair's_order": {"agree": 13, "disagree": 0, "too_close_to_tell": 2}, "mean_difference": 0.158, "mean_absolute_difference_as_percent_of_the_mean_size": 15.2, "mean_absolute_difference_in_changes_between_members_as_percent_of_their_mean_size": 14.2}, "r²SCAN+rVV10 against rev-vdW-DF2": {"on_each_member's_sign": {"agree": 2, "disagree": 0}, "on_each_pair's_order": {"agree": 1, "disagree": 0}, "mean_difference": 0.265, "mean_absolute_difference_as_percent_of_the_mean_size": 24.3, "mean_absolute_difference_in_changes_between_members_as_percent_of_their_mean_size": 23.3}}}]}